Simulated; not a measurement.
{"material": "amorphous Ga₂Ti₂O₇ on GaN", "family": "amorphous insulators on GaN and silicon carbide", "design": {"channel": "GaN", "host": "Ti", "guest": "Ga", "share": 0.5, "nitrogen": 0}, "what": "one cell of amorphous Ga₂Ti₂O₇", "formula": "Ga20Ti20O70", "method": "Quenched from the melt with the learned potential PET-MAD, which also gave the vibrations, and relaxed with its cell in r²SCAN (our DFT code). The gap with vibrations is from one snapshot, so its difference from the gap at rest is noisy. A gap is at Γ. It passes over one filled level for every 20 anions, and up to as many empty ones that are spread over fewer than ten atoms. The optical permittivity is from r²SCAN in VASP.", "check_against_measurements": {"summary": "Barriers for holes were compared with 18 photoemission values from three groups, mostly of simple oxides on GaN. A change of insulator within one group's values was 0.63 eV off, against 1.03 eV for predicting no change, but among the metal oxides alone it was hardly better than predicting no change. Barriers for electrons failed the same check (1.6 eV off, no better than no change), and oxynitrides, the interface's own dipole and the other properties are unchecked.", "properties": {"barrier for holes": {"bar": "missed, with an error in a change of 0.63 eV, where 0.5 was allowed and predicting no change gives 1.03", "least_change_taken_as_resolved": "0.65 eV"}}, "failed": {"barrier for electrons": "an error in a change of 1.63 eV, against a bar of 0.50 and 1.60 for predicting no change"}}, "known_limit": "Against 12 measured cases on GaN and SiC, ten of this method's conduction edges were within about 0.8 eV, as often high as low. MgO's was about 3 eV too low, and that of an oxide of Al and Ti 1.5 eV too high. So a change in the barrier for electrons between insulators was no better than predicting none.", "caveats": ["By our own rule, a cell is partly crystallised if its cations' strongest Bragg peak is over half a perfect crystal's. Glassy ones have 0.15 to 0.4 of it, and some lie between.", "The hybrid's gaps of these glasses can miss those of real films by about 2 eV either way. Silica's is 9.9 eV against a measured 8.9 (Afanas'ev and Stesmans, 2000), and MgO's barriers on GaN are 2.3 eV for holes and 0.1 for electrons, against a measured 1.2 and 2.8 (Supardan and colleagues, 2019)."], "quench_ps": 14.7, "partly_crystallised": false, "density_g_cm3": 3.934, "optical_permittivity_zz": 3.951, "gap_ev": {"r2scan": 3.601, "hse06": 4.855, "dielectric_dependent_pbe0": 5.656, "dielectric_dependent_pbe0_with_vibrations": 5.431}, "cations": {"Ga": {"anions_around": 4.35, "median_bond_angstrom": 1.868}, "Ti": {"anions_around": 5.2, "median_bond_angstrom": 1.898}}, "largest_force_left_ev_angstrom": 0.043, "structure_from_learned_potential": {"lattice_angstrom": [[11.383, 0.0, 0.0], [0.0, 11.383, 0.0], [0.0, 0.0, 11.383]], "sites_fractional": [["O", 0.2134, 0.4566, 0.1806], ["Ga", 0.7934, 0.2495, 0.7272], ["O", 0.677, 0.6478, 0.6602], ["O", 0.2496, 0.041, 0.4075], ["Ga", 0.9945, 0.0961, 0.147], ["O", 0.4661, 0.5337, 0.6889], ["Ga", 0.8446, 0.4005, 0.9209], ["O", 0.4344, 0.4079, 0.4243], ["O", 0.825, 0.0298, 0.5402], ["Ti", 0.9258, 0.5616, 0.3818], ["O", 0.1615, 0.2945, 0.8322], ["Ti", 0.5373, 0.6107, 0.3089], ["O", 0.6278, 0.9308, 0.0905], ["Ti", 0.1132, 0.2725, 0.9755], ["O", 0.7408, 0.0189, 0.9129], ["O", 0.8248, 0.5298, 0.0177], ["O", 0.2648, 0.9191, 0.905], ["Ti", 0.3429, 0.9787, 0.7727], ["Ga", 0.3121, 0.2858, 0.7748], ["O", 0.233, 0.8157, 0.5119], ["O", 0.7516, 0.9131, 0.3321], ["Ga", 0.2423, 0.1447, 0.1787], ["Ga", 0.887, 0.9599, 0.4026], ["O", 0.6234, 0.1571, 0.2026], ["Ti", 0.3518, 0.4103, 0.2861], ["O", 0.2101, 0.4175, 0.3929], ["O", 0.352, 0.1325, 0.826], ["O", 0.0947, 0.2341, 0.1851], ["Ga", 0.5911, 0.9119, 0.3873], ["Ti", 0.4197, 0.2931, 0.0257], ["O", 0.296, 0.3427, 0.6196], ["O", 0.6367, 0.5309, 0.4079], ["Ti", 0.4625, 0.3195, 0.5637], ["O", 0.4733, 0.1808, 0.4997], ["O", 0.2783, 0.7664, 0.0644], ["Ti", 0.7866, 0.8825, 0.0002], ["O", 0.9062, 0.6614, 0.7177], ["Ti", 0.7593, 0.7437, 0.7667], ["O", 0.3679, 0.6223, 0.9109], ["Ti", 0.2249, 0.6328, 0.1594], ["O", 0.0603, 0.4428, 0.6366], ["Ga", 0.3958, 0.1086, 0.3811], ["Ti", 0.532, 0.1414, 0.8171], ["O", 0.2679, 0.2377, 0.0396], ["O", 0.6665, 0.1426, 0.7093], ["O", 0.6139, 0.3938, 0.5805], ["O", 0.4515, 0.3748, 0.1516], ["Ti", 0.5371, 0.0444, 0.1345], ["Ti", 0.9253, 0.2084, 0.4572], ["O", 0.3498, 0.7961, 0.7344], ["O", 0.5887, 0.7661, 0.3127], ["O", 0.0358, 0.9008, 0.6798], ["O", 0.8932, 0.9785, 0.0697], ["Ga", 0.7301, 0.3883, 0.4707], ["O", 0.2525, 0.5922, 0.5935], ["O", 0.0517, 0.613, 0.4584], ["O", 0.7684, 0.26, 0.9024], ["O", 0.47, 0.6741, 0.4972], ["O", 0.6123, 0.596, 0.1672], ["O", 0.7522, 0.8814, 0.7021], ["O", 0.2596, 0.0145, 0.6433], ["O", 0.8549, 0.6874, 0.3331], ["O", 0.029, 0.1389, 0.9726], ["Ga", 0.9436, 0.0275, 0.6611], ["O", 0.8329, 0.2757, 0.5716], ["O", 0.5646, 0.9408, 0.5366], ["Ga", 0.4691, 0.518, 0.8485], ["Ti", 0.1629, 0.9856, 0.5213], ["Ga", 0.0084, 0.7786, 0.78], ["O", 0.3859, 0.5764, 0.2608], ["O", 0.4815, 0.2701, 0.7274], ["O", 0.0303, 0.8916, 0.4239], ["O", 0.8615, 0.1993, 0.1037], ["O", 0.1356, 0.7038, 0.8351], ["O", 0.4896, 0.0011, 0.3016], ["Ga", 0.9753, 0.5259, 0.0871], ["Ti", 0.3407, 0.7187, 0.5894], ["Ga", 0.7427, 0.7693, 0.2537], ["Ti", 0.6805, 0.6167, 0.0218], ["O", 0.3879, 0.3821, 0.896], ["O", 0.7843, 0.2876, 0.3589], ["O", 0.5062, 0.9901, 0.7738], ["O", 0.8353, 0.4142, 0.7604], ["O", 0.6743, 0.7397, 0.9075], ["O", 0.9682, 0.4763, 0.2432], ["O", 0.525, 0.1699, 0.9836], ["O", 0.1418, 0.0125, 0.1537], ["O", 0.3333, 0.2263, 0.2847], ["Ga", 0.7717, 0.1906, 0.2335], ["Ga", 0.2543, 0.9261, 0.0703], ["Ga", 0.1157, 0.7539, 0.416], ["Ti", 0.1887, 0.451, 0.5524], ["O", 0.3655, 0.034, 0.1177], ["O", 0.0889, 0.6306, 0.0772], ["O", 0.0147, 0.3199, 0.4118], ["O", 0.7819, 0.7491, 0.1034], ["O", 0.6071, 0.5122, 0.9292], ["O", 0.0378, 0.1032, 0.5401], ["Ga", 0.098, 0.3718, 0.2757], ["Ga", 0.9179, 0.5101, 0.6589], ["O", 0.1823, 0.7164, 0.2788], ["O", 0.9974, 0.3942, 0.9888], ["Ga", 0.6766, 0.0019, 0.627], ["Ti", 0.854, 0.121, 0.9451], ["Ti", 0.2763, 0.7441, 0.8853], ["Ti", 0.5741, 0.5682, 0.5769], ["O", 0.904, 0.1325, 0.7744], ["O", 0.9098, 0.0986, 0.311], ["O", 0.8846, 0.8151, 0.8822], ["O", 0.8445, 0.5018, 0.51]]}, "structure_after_r2scan": {"lattice_angstrom": [[11.361, 0.307, -0.096], [0.307, 11.398, -0.071], [-0.096, -0.071, 11.327]], "sites_fractional": [["O", 0.2143, 0.4569, 0.1819], ["Ga", 0.7887, 0.2485, 0.7215], ["O", 0.6786, 0.6374, 0.6619], ["O", 0.2524, 0.0484, 0.4048], ["Ga", 0.9973, 0.0953, 0.1452], ["O", 0.4674, 0.5272, 0.6866], ["Ga", 0.8303, 0.4016, 0.9202], ["O", 0.4307, 0.4104, 0.4339], ["O", 0.8233, 0.0209, 0.5425], ["Ti", 0.9264, 0.5632, 0.3855], ["O", 0.1574, 0.2922, 0.8314], ["Ti", 0.5346, 0.6157, 0.3072], ["O", 0.6319, 0.9342, 0.0918], ["Ti", 0.1081, 0.2675, 0.9729], ["O", 0.742, 0.0201, 0.9143], ["O", 0.8205, 0.5331, 0.0172], ["O", 0.2782, 0.9216, 0.9067], ["Ti", 0.3498, 0.9789, 0.7721], ["Ga", 0.3089, 0.2923, 0.7777], ["O", 0.2354, 0.8164, 0.5012], ["O", 0.7481, 0.9171, 0.3278], ["Ga", 0.2444, 0.1466, 0.1781], ["Ga", 0.8832, 0.9598, 0.4003], ["O", 0.6216, 0.1607, 0.207], ["Ti", 0.3514, 0.4153, 0.291], ["O", 0.2081, 0.4231, 0.3943], ["O", 0.3554, 0.1363, 0.8187], ["O", 0.0934, 0.2364, 0.1809], ["Ga", 0.5914, 0.9154, 0.3885], ["Ti", 0.4139, 0.2982, 0.0295], ["O", 0.2978, 0.3498, 0.6242], ["O", 0.6336, 0.527, 0.4047], ["Ti", 0.4666, 0.3241, 0.5722], ["O", 0.4721, 0.1833, 0.5086], ["O", 0.2717, 0.7647, 0.0645], ["Ti", 0.7915, 0.8842, 0.0044], ["O", 0.9078, 0.6541, 0.7234], ["Ti", 0.7569, 0.7374, 0.7685], ["O", 0.3924, 0.6327, 0.9122], ["Ti", 0.217, 0.6308, 0.1538], ["O", 0.0636, 0.4434, 0.6373], ["Ga", 0.3955, 0.1168, 0.3865], ["Ti", 0.5343, 0.1411, 0.8189], ["O", 0.2663, 0.2397, 0.0393], ["O", 0.6653, 0.1416, 0.7073], ["O", 0.6203, 0.3898, 0.5798], ["O", 0.4515, 0.376, 0.1568], ["Ti", 0.5376, 0.0493, 0.1368], ["Ti", 0.9324, 0.2095, 0.4516], ["O", 0.3549, 0.7986, 0.7316], ["O", 0.5876, 0.769, 0.3153], ["O", 0.0341, 0.8903, 0.6854], ["O", 0.9009, 0.9726, 0.0709], ["Ga", 0.7328, 0.3893, 0.4662], ["O", 0.2514, 0.5996, 0.5981], ["O", 0.0519, 0.6137, 0.4649], ["O", 0.763, 0.2603, 0.8985], ["O", 0.4696, 0.6738, 0.4967], ["O", 0.6049, 0.6023, 0.163], ["O", 0.7463, 0.8724, 0.7025], ["O", 0.2586, 0.0102, 0.6421], ["O", 0.8504, 0.6904, 0.3394], ["O", 0.0295, 0.1334, 0.9708], ["Ga", 0.9473, 0.0225, 0.6583], ["O", 0.8351, 0.2715, 0.5671], ["O", 0.562, 0.943, 0.5379], ["Ga", 0.4754, 0.5093, 0.8472], ["Ti", 0.1688, 0.9859, 0.513], ["Ga", 0.0076, 0.7706, 0.7841], ["O", 0.3832, 0.5791, 0.2645], ["O", 0.4855, 0.279, 0.7386], ["O", 0.0308, 0.8939, 0.4227], ["O", 0.8583, 0.1952, 0.1012], ["O", 0.1466, 0.704, 0.8356], ["O", 0.4906, 0.0098, 0.3026], ["Ga", 0.9719, 0.5244, 0.0846], ["Ti", 0.3409, 0.7201, 0.5884], ["Ga", 0.7381, 0.7715, 0.2509], ["Ti", 0.6731, 0.6198, 0.0177], ["O", 0.3783, 0.3916, 0.9005], ["O", 0.7915, 0.2942, 0.3505], ["O", 0.5125, 0.9882, 0.7767], ["O", 0.8344, 0.4095, 0.7584], ["O", 0.6662, 0.7368, 0.9039], ["O", 0.9697, 0.4816, 0.2432], ["O", 0.5215, 0.1726, 0.9864], ["O", 0.1472, 0.0141, 0.1576], ["O", 0.3323, 0.2318, 0.2849], ["Ga", 0.7705, 0.1904, 0.2318], ["Ga", 0.2591, 0.9254, 0.0723], ["Ga", 0.1114, 0.7509, 0.4174], ["Ti", 0.1893, 0.4603, 0.5541], ["O", 0.3671, 0.0341, 0.1155], ["O", 0.0848, 0.6229, 0.065], ["O", 0.0217, 0.3163, 0.4097], ["O", 0.7795, 0.7462, 0.1017], ["O", 0.6177, 0.5007, 0.9254], ["O", 0.037, 0.0989, 0.5408], ["Ga", 0.1007, 0.3724, 0.2754], ["Ga", 0.9157, 0.5038, 0.6613], ["O", 0.164, 0.7099, 0.2738], ["O", 0.9882, 0.3881, 0.9886], ["Ga", 0.6774, 0.9993, 0.6271], ["Ti", 0.8537, 0.1205, 0.941], ["Ti", 0.2857, 0.7472, 0.8839], ["Ti", 0.574, 0.5639, 0.5772], ["O", 0.9017, 0.1283, 0.7721], ["O", 0.9102, 0.0965, 0.3103], ["O", 0.8821, 0.8063, 0.8868], ["O", 0.8461, 0.4995, 0.5089]]}, "run_times": ["r²SCAN and HSE06 on the channel's crystal in our DFT code (4 atoms): 11 s on 16 vCPUs (Intel Xeon).", "melt, quench and vibrations of the glass with PET-MAD, 6 runs (110 atoms): 2,395 to 4,242 s each on 4 vCPUs (AMD EPYC).", "r²SCAN relaxation of the glass in our DFT code, 6 runs (110 atoms): 220 to 949 s each on 16 vCPUs (AMD EPYC, Intel Xeon).", "levels of the glass in our DFT code, once with HSE06 and twice with dielectric-dependent PBE0, 6 runs (110 atoms): 337 to 811 s each on 16 vCPUs (AMD EPYC, Intel Xeon).", "melt and quench of the insulator on the channel with PET-MAD, 10 runs (298 atoms): 1,313 to 3,995 s each on 16 vCPUs (AMD EPYC).", "r²SCAN relaxation of the stack in our DFT code, 10 runs (388 atoms): 350 to 1,284 s each on 16 vCPUs (AMD EPYC, Intel Xeon)."]}